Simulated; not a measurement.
{"formula": "RbNiTc2O8", "space_group": "C2/m", "property": "magnetic ground state among collinear orders", "method": {"name": "r²SCAN+U (U = 2.4 eV on Ni)", "program": "dft", "known_error": "On oxides and halides with a U in our tests, it told rightly whether a magnet has a net moment or is an antiferromagnet in 158 of 184, missed measured ordered moments by 0.3 μB on average, and gave an order to 10 of 11 that really have none. Its competing phases and elements may have used any of our builds. Put on one zero, their energies agreed within 0.13 meV per atom in nine of ten, but about one magnetic run in fifty ended in another state."}, "notes": ["The moments are spins alone, and a site's is that within a sphere whose radius is about 0.4 of its atom's shortest bond."], "caution": "Some of these results are doubtful; see the notes after them.", "structure": {"cell": {"a": 8.812, "b": 5.707, "c": 8.107, "beta": 96.89}, "sites": [["Rb", "2a", 0, 0, 0], ["Ni", "2c", 0, 0, 0.5], ["Tc", "4i", 0.3814, 0, 0.701], ["O", "4i", 0.2279, 0, 0.5456], ["O", "4i", 0.3164, 0, 0.8923], ["O", "8j", 0.0077, 0.2496, 0.3195]], "relaxed_in": "r²SCAN+U (U = 2.4 eV on Ni)", "starting_structure": "a calculated one from the Alexandria database"}, "values": {"magnetic_order": "ferromagnetic", "kind_of_order_is_decided_in_this_method": false, "net_moment_μB_per_formula_unit": 1.0, "magnetisation_T": 0.058, "site_moments_μB": {"Ni": 1.61, "Tc": -0.18}, "spin_polarisation_at_fermi_level_percent": -100, "whole_band_gap_of_the_insulating_spin_eV": 3.07, "list_of_orders": [{"order": "parallel spins", "energy_meV_per_magnetic_atom": 0}, {"order": "spins opposed in none of the Ni–Ni pairs at 5.25 Å and all at 8.11 Å", "energy_meV_per_magnetic_atom": 0.7}, {"order": "spins opposed in all of the Ni–Ni pairs at 5.25 Å and all at 8.11 Å", "energy_meV_per_magnetic_atom": 24}, {"order": "spins opposed in all of the Ni–Ni pairs at 5.25 Å and none at 8.11 Å", "energy_meV_per_magnetic_atom": 26}]}, "ground_state": {"method": "r²SCAN+U", "program": "dft", "energy_above_hull_meV_per_atom": 60}, "notes_on_the_results": {"notes": ["By their coarse meshes of k-points, the list's energies can be several meV off.", "The polarisation is averaged over about 0.1 eV, and is negative since it favours the minority spin.", "The magnetic order is undecided, since the lowest states are too close to rank with confidence. One of them has opposed spins and no net moment, and the values are for another. The pairs that O bridges at over 140° are Ni–O–Tc at 3.55 Å (144°), all opposed.", "This is the lowest state found from 16 collinear starts. The list's distances and energies, per Ni, are from rougher runs with fewer k-points, on the structure relaxed from parallel spins. With the full k-points, and relaxed only where that promised a gain, the best other state lies 0.8 meV per Ni higher. The list leaves out further states, from +58 up.", "The electrons with a U may settle in several states, and this is the lowest that a search found in this cell.", "The ground state's Fermi level lies about 0.3 eV above a gap of about 2.5 eV, with 1 electron between them for every 12 atoms. It is a half-metal, with its gap in the majority spin.", "The crystal comes out as a metal with its U, which suits insulators: a U favours moments, and an order of charges or orbitals that would open a gap can be missed."]}}